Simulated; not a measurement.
{"formula": "MgHgS2", "space_group": "Pmc2_1", "property": "band gap", "method": {"name": "HSE06, without phonons or spin–orbit coupling, but for the values that name the coupling", "program": "dft", "known_error": "In our tests on 150 semiconductors to which it gave 1 to 4 eV, HSE06 missed the measured gap by 0.3 eV on average, and was up to about 1 eV too narrow in ionic ones."}, "notes": ["The change that spin–orbit coupling makes to the gap is from HSE06 made self-consistent with it."], "structure": {"cell": {"a": 4.113, "b": 7.057, "c": 6.689}, "sites": [["Mg", "2a", 0, 0.1691, 0], ["Hg", "2b", 0.5, 0.3271, 0.4958], ["S", "2a", 0, 0.1538, 0.6341], ["S", "2b", 0.5, 0.3259, 0.1121]], "relaxed_in": "r²SCAN", "starting_structure": "a calculated one from the Alexandria database"}, "values": {"band_gap_eV": 2.19, "gap_type": "direct", "valence_top_at": "Γ", "conduction_bottom_at": "Γ", "least_direct_gap_eV": 2.19, "band_gap_with_spin_orbit_eV": 2.18, "least_direct_gap_with_spin_orbit_eV": 2.18}, "ground_state": {"method": "r²SCAN", "program": "dft", "energy_above_hull_meV_per_atom": 35, "band_gap_eV": 1.63, "band_gap_with_spin_orbit_eV": 1.62, "magnetic_order": "none"}, "run_times": {"this_property": ["HSE06 single point with band energies (8 atoms, 54 k-points, bands at 5 k-points): 23 s on 16 vCPUs (AMD EPYC).", "HSE06 single point (8 atoms, 24 k-points): 7 s on 16 vCPUs (AMD EPYC).", "HSE06+SOC single point (8 atoms, 24 k-points): 40 s on 16 vCPUs (AMD EPYC).", "Together these used 19 vCPU-minutes."]}}